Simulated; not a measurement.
{"formula": "SO2ClF", "space_group": "Pca2_1", "property": "spin–orbit splittings at the band edges", "method": {"name": "r²SCAN with spin–orbit coupling", "program": "dft", "known_error": "In our tests on 11 semiconductors with no atom heavier than tellurium, r²SCAN's split-off energies were typically 5% under the measured ones (in Carrier and Wei, arXiv:cond-mat/0403409), while its gaps are usually too narrow, and its spin splittings have had only one test against measurement (Sakano et al., arXiv:1205.3005)."}, "notes": ["The bands, and so the gap, were made self-consistent with spin–orbit coupling, with no atom moved.", "Coordinates of k are in the reciprocal axes of the conventional cell.", "The remaining notes are on the crystal's structure and ground state.", "In a crystal of molecules, the gap in r²SCAN+rVV10 was typically 35 to 45% narrower than by G₀W₀ in our tests."], "values": {"r²SCAN_gap_without_the_coupling_eV": 5.51, "r²SCAN_gap_with_the_coupling_eV": 5.51, "valence_top_at": "zone-boundary point k = (0.5, 0.5, 0)", "conduction_bottom_at": "Γ", "valence_spin_splitting_meV": 0, "conduction_spin_splitting_meV": 0, "conduction_spin_splitting_coefficient_α_eV_Å": "under 0.05"}, "structure": {"cell": {"a": 10.75, "b": 7.426, "c": 8.781}, "sites": [["S", "4a", 0.0533, 0.0042, 0], ["S", "4a", 0.198, 0.4829, 0.0828], ["Cl", "4a", 0.0747, 0.5114, 0.2494], ["Cl", "4a", 0.1834, 0.9885, 0.84], ["O", "4a", 0.007, 0.8264, 0.4929], ["O", "4a", 0.1003, 0.9321, 0.1381], ["O", "4a", 0.144, 0.5407, 0.9437], ["O", "4a", 0.24, 0.3155, 0.5981], ["F", "4a", 0.0391, 0.1373, 0.4348], ["F", "4a", 0.2079, 0.6315, 0.6304]], "relaxed_in": "r²SCAN+rVV10", "starting_structure": "a calculated one from the Materials Project"}, "ground_state": {"method": "r²SCAN+rVV10", "program": "dft", "energy_above_hull_meV_per_atom": 0, "magnetic_order": "none"}, "notes_on_the_results": {"notes": ["Without the coupling, neither edge is a threefold level that lies clear of the other bands, so no split-off energy is given.", "Spins at the valence edge: the band's two branches lie within 1 meV of each other. At the zone-boundary point k = (0.5, 0.5, 0) the level is fourfold, or nearly, so no one linear coefficient describes it.", "Spins at the conduction edge: the band's two branches lie within 1 meV of each other. Near Γ they have no splitting that is linear in k, or one with a coefficient under 0.05 eV Å."]}, "run_times": {"this_property": ["r²SCAN single point (40 atoms, 3×3×3 k-mesh): 45 s on 4 vCPUs (Intel Xeon).", "r²SCAN single point (40 atoms, 72 k-points): 32 s on 16 vCPUs (Intel Xeon).", "r²SCAN single point with band energies, 2 runs (40 atoms, 3×3×3 k-mesh): 35 s (bands at 16 k-points) and 44 s (bands at 41 k-points) on 16 vCPUs (Intel Xeon).", "r²SCAN+SOC single point with band energies (40 atoms, 3×3×3 k-mesh, with a search for the band edges over many further k-points): 3.6 min on 16 vCPUs (Intel Xeon).", "Together these used 90 vCPU-minutes."]}}